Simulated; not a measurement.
{"formula": "Na2Al2Si3O10", "space_group": "C2", "property": "a calculation that gave no result", "of": {"calculation": "a switching path"}, "method": {"name": "a switching path, for the crystal as relaxed in r²SCAN", "program": "The DFT code for the ground state"}, "notes": ["The remaining notes are on the crystal's structure and ground state.", "The gap in r²SCAN is typically 20 to 30% too narrow, by our tests."], "caution": "The crystal's structure or ground state is in some doubt; see the notes after the results.", "structure": {"cell": {"a": 15.98, "b": 6.397, "c": 11.483, "beta": 133.7}, "sites": [["Na", "4c", 0.1178, 0, 0.3588], ["Na", "4c", 0.2486, 0.2854, 0.8609], ["Al", "4c", 0.0987, 0.5161, 0.2221], ["Al", "4c", 0.1312, 0.763, 0.7177], ["Si", "2a", 0, 0.9003, 0], ["Si", "2b", 0, 0.1468, 0.5], ["Si", "4c", 0.0943, 0.5193, 0.4637], ["Si", "4c", 0.1264, 0.2734, 0.0223], ["O", "4c", -0.0058, 0.7119, 0.6455], ["O", "4c", 0.0313, 0.2878, 0.4148], ["O", "4c", 0.0449, 0.4479, 0.8873], ["O", "4c", 0.0603, 1.0421, 0.9553], ["O", "4c", 0.1008, 0.7662, 0.1597], ["O", "4c", 0.1146, 1.0166, 0.645], ["O", "4c", 0.1537, 0.3272, 0.1829], ["O", "4c", 0.1585, 0.5529, 0.6486], ["O", "4c", 0.1777, 0.5093, 0.4298], ["O", "4c", 0.249, 0.2538, 0.0709]], "relaxed_in": "r²SCAN", "starting_structure": "a calculated one from the Materials Project"}, "ground_state": {"method": "r²SCAN", "program": "dft", "energy_above_hull_meV_per_atom": 45, "magnetic_order": "none"}, "notes_on_the_results": {"notes": ["The polarisation would be the change from a reference, a non-polar structure halfway to the reversed crystal, and each one that DFT was given couldn't be relaxed, or changed too far as it relaxed. The search found only far references, which take a large shear, or a shift of over 1.2 Å for some atom or 0.56 Å as a root mean square. A real crystal may well not switch by so long a route. Of three far references that were found, DFT was given only the nearest two.", "The remaining notes are on the crystal's structure and ground state.", "Learned potentials relaxed some other structures of this formula and put them higher, and DFT didn't calculate them, so one may still be lower."]}, "run_times": {"this_calculation": ["The learned potential PET-OMat, screening of polarisation-switching paths (34 atoms, 3 paths): 36 s on 4 vCPUs (Intel Xeon).", "r²SCAN relaxation, 4 runs (34 atoms): from 6 s (24 k-points, 2 steps) to 50 s (24 k-points, 17 steps) on 16 vCPUs, summing to 83 s.", "r²SCAN single point, 2 runs (34 atoms): 12 s (120 k-points) and 36 s (160 k-points) on 16 vCPUs.", "Together these used 37 vCPU-minutes."]}}